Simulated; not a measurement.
{"formula": "Ba2CuMgV2F14", "space_group": "C2/c", "property": "refractive index and optical absorption", "method": {"name": "r²SCAN+U by independent particles, moved to HSE06's gap, without excitons, local fields, phonons or spin–orbit coupling", "program": "dft", "known_error": "We have no test on magnets, and in our tests on 54 other crystals with direct gaps over 1.2 eV, it missed the refractive index measured below the gap by 3% on average."}, "notes": ["The onsets share the error of HSE06's gap. In our tests on 44 magnetic insulators of 3d metals, HSE06 missed the measured gap, mostly an edge of absorption, by 0.7 eV on average, and was usually too wide.", "Coordinates of k are in the reciprocal axes of the conventional cell.", "The remaining notes are on the crystal's structure and ground state.", "r²SCAN+U can choose the wrong magnetic order, or give one to a crystal that really has none."], "caution": "Some of these results are doubtful; see the notes after them.", "structure": {"cell": {"a": 13.941, "b": 5.202, "c": 14.52, "beta": 92.05}, "sites": [["Ba", "8f", 0.1844, 0.4289, 0.1223], ["Cu", "4a", 0, 0, 0], ["Mg", "4e", 0, 0.9441, 0.25], ["V", "8f", 0.1186, 0.486, 0.3733], ["F", "8f", 0.0044, 0.3835, 0.6633], ["F", "8f", 0.0491, 0.0663, 0.123], ["F", "8f", 0.0767, 0.3042, 0.4862], ["F", "8f", 0.1077, 0.198, 0.2897], ["F", "8f", 0.1391, 0.22, 0.9529], ["F", "8f", 0.1684, 0.2972, 0.7738], ["F", "8f", 0.2533, 0.1013, 0.5919]], "relaxed_in": "r²SCAN+U (U = 1 eV on V)", "starting_structure": "a calculated one from the Materials Project"}, "values": {"refractive_index_at_long_wavelengths": 1.56, "electronic_permittivity": 2.45, "refractive_index_at_589_nm": 1.59, "refractive_index_at_589_nm_by_polarisation": {"at 45° from a": 1.56, "at 42° from c": 1.6, "along b": 1.62}, "birefringence_at_long_wavelengths": 0.026, "birefringence_at_589_nm": 0.054, "abbe_number": 17, "onset_of_direct_absorption_at_1_per_μm_eV": 3.19, "onset_above_band_gap_eV": 0.0, "onset_of_direct_absorption_at_10_per_μm_eV": 3.27, "direct_absorption_at_589_nm_per_μm": 0, "efficiency_of_an_ideal_solar_cell_0.5_μm_thick_by_direct_absorption_percent": 1.5}, "ground_state": {"method": "r²SCAN+U", "program": "dft", "energy_above_hull_meV_per_atom": 26, "magnetic_order": "ferrimagnetic", "kind_of_order_is_decided_in_this_method": false}, "notes_on_the_results": {"notes": ["Every transition is moved up by 2.20 eV, which makes the least direct gap 3.19 eV, as in HSE06. That is also its band gap.", "The transition across r²SCAN+U's least direct gap, at the zone-boundary point k = (1, 0, 0), is forbidden or nearly so: its Kane energy 2|p|²/m is under 0.01 eV. No transition at that point up to 3.0 eV higher has a mean Kane energy of 1 eV. But absorption is strong just above that gap, so the transition across the least direct gap doesn't describe the edge.", "The polarisations' onsets lie close together: their spread, from where one reaches 1 per μm to where all do, is 0.03 eV.", "Up to 10 eV, the mean ε₂, smoothed by 0.1 eV, has peaks of 1.8 at 3.3 eV, 0.18 at 4.9 eV, 0.58 at 8.3 eV and 0.69 at 9.2 eV.", "Sunlight (AM1.5G) offers 1.1 mA/cm² above the band gap of 3.19 eV, of which a film 500 nm thick on a mirror, with no reflection at its front, absorbs 0.6. With only the radiative loss of a perfect absorber with that gap, a film's efficiency would be 1.5%. That is as uncertain as the absorption near the edge.", "The shift exceeds the gap that it corrects, so the strength of the absorption near the edge is uncertain. Where that absorption is strong, the index is uncertain too, even at long wavelengths. In a magnet one shift for all transitions is crude, and those within an ion's own shell, which colour many such crystals, are missing.", "The remaining notes are on the crystal's structure and ground state.", "The magnetic order is undecided, since the lowest states are too close to rank with confidence.", "The crystal has moments on Cu, which has no U, and in our tests on such compounds the gap in r²SCAN+U was typically a third of HSE06's."]}, "run_times": {"this_property": ["HSE06 single point with band energies (40 atoms, 15 k-points, bands at 6 k-points, spin-polarised): 57 s on 32 vCPUs (AMD EPYC).", "r²SCAN+U single point with independent-particle optics (40 atoms, 80 k-points, 40-point k-mesh for the optics, 331 bands, k·p interpolation between the k-points, spin-polarised): 2.3 min on 16 vCPUs (AMD EPYC).", "r²SCAN+U single point with independent-particle optics (40 atoms, 80 k-points, 1 k-point for the optics, 91 empty bands, spin-polarised): 3.6 min on 16 vCPUs (AMD EPYC).", "Together these used 2.1 vCPU-hours."]}}